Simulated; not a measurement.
{"formula": "RuRhAlSi", "space_group": "F-43m", "property": "Bader charges", "method": {"name": "r²SCAN, with Bader's analysis of the density", "program": "our DFT code", "known_error": "In our tests on over 100 crystals, our DFT code's and VASP's mean charges of an element differed by 0.01 e in the median, and by about 0.3 e at most, in perchlorates, where our DFT code's match a calculation with all the electrons."}, "notes": ["A Bader charge is not an oxidation state: in a salt it's usually smaller, and in an alloy it also counts how the atoms share the space.", "Our own script averages the atoms' charges, and gives any maximum of the density on a bond between two like atoms of a non-metal or metalloid to those atoms.", "Electrons between the atoms, as in an electride, count as an atom's unless the density has a maximum there."], "values": {"mean_charges_e": {"Ru": -1.41, "Rh": -1.42, "Al": 2.19, "Si": 0.64}, "mean_basin_volumes_Å3": {"Ru": 18.1, "Rh": 17.8, "Al": 4.4, "Si": 10.6}}, "structure": {"cell": {"a": 5.882}, "sites": [["Ru", "4a", 0, 0, 0], ["Rh", "4b", 0.5, 0.5, 0.5], ["Al", "4c", 0.25, 0.25, 0.25], ["Si", "4d", 0.75, 0.75, 0.75]], "relaxed_in": "r²SCAN", "starting_structure": "a calculated one from the Alexandria database"}, "ground_state": {"method": "r²SCAN", "program": "our DFT code", "energy_above_hull_meV_per_atom": 70, "magnetic_order": "none"}, "run_times": {"this_property": ["Our DFT code, r²SCAN single point with Bader charges (4 atoms, 16×16×16 k-mesh): 11 s on 4 vCPUs (AMD EPYC)."]}}